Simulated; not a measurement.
{"film": "amorphous In–Zn oxide (In:Zn = 1:3)", "defect": "one added H", "method": "Plane-wave PAW DFT in VASP 6.6.1, with the potentials In_d, Ga_d_GW, Zn, O and H, at 450 eV, in a periodic amorphous cell of about 72 metal atoms, made self-consistent at the one k-point (¼, ¼, ¼). Each run begins with a rough one in PBEsol, which in a charged cell gives a BRMIX warning, as it starts from neutral atoms. Every run is a single point at a structure that r²SCAN relaxed in our DFT code, in a cell that a learned potential had quenched. A defect's structure is a minimum from a search about one site. It needn't be the lowest there, nor its charge the stable one. The cell has one defect for about 100 O, and a uniform background cancels any charge. Its O are matched to the perfect film's by the least movement, which also names any vacant site, and a distance from the defect is from the nearest of that site and its H. r²SCAN and LAK are meta-GGAs, and HSE06 is a screened hybrid. A quadrupole coupling, as NMR sees it, is C_Q = eQV_zz/h, where V_zz is the largest principal value in size of the electric field gradient at the nucleus, with the atoms at rest and no spin. η is that tensor's asymmetry, from 0 to 1, and near 1 the sign of C_Q means little. Q is 2.85783 for ²H, −25.58 for ¹⁷O, 772 for ¹¹⁵In, 107 for ⁷¹Ga and 122 for ⁶⁷Zn, in mb (Pyykkö, Mol. Phys. 116, 1328, 2018), the last good to 8%. The cores are frozen, so their polarisation is left out. The atoms described are any H, any hydroxyl's O, the nearest metal to any H on metal and, where electrons are trapped, the nearby metal or pair of metals whose spheres gain most s electrons in r²SCAN. Beside an H, those must also match the metals that hold the electrons in our DFT code. If that leaves no O or no metal, the most changed one is added, which is that within 4 Å whose 1s level the defect moves most, up or down. In, Ga and Zn count as bonded to O within 2.65, 2.35 and 2.5 Å, and to H within 2.45, 2.2 and 2.25, and H to O within 1.3.", "film's_making": "The film is modelled by 7 cubic, periodic and stoichiometric cells of 153 atoms, with no surface and no hydrogen of their own. A learned potential cooled each from a melt, at 30 K/ps from 1,900 to 700 K, at no pressure. Most compositions were cooled more slowly, but those like this one then tend to crystallise. 3 more of this film's cells were dropped for beginning to crystallise. r²SCAN relaxed the cells to zero pressure, though a cube keeps a shear stress of about 1 GPa, and aged them: it put a vacancy (neutral, and +2) or a proton at each O, or a hydride beside each metal atom, relaxed, undid that and relaxed again, and kept any form that was over 0.04 eV lower with no O–O or metal–metal bond. A wider search can still find lower ones. A sputtered or ALD film isn't made so, and its structure may differ.", "known_errors": "Against PySCF's r²SCAN with all electrons in 11 small molecules, the gradients at In, Ga and Zn were on average 10 to 12% too small with the usual potentials, and 2 to 4% with semicore ones, which free the next s and p shells. With either they were about 4% too small at O, and 3% too large at H. In four cells of amorphous InGaZnO₄, semicore potentials raised In's by 10%, Ga's by 9% and Zn's by 4%. No value here is corrected for that. In five defects' cells with the usual potentials, a cutoff of 600 eV or four k-points moved an element's in r²SCAN by under 1% on average. No larger cell was tried, and no second code has repeated a film.", "lab_check": "Against seven measured couplings of Zn, Ga and O in crystalline oxides and hydroxides, r²SCAN's median miss was 20%, which misses our bar of 15%, LAK's 20% and HSE06's 18%. r²SCAN's were 20 to 26% too small at three Ga, 43% at the one Zn, and up to 17% too large at three O. With semicore potentials, which we tried afterwards, its median miss was 18%. We found none at In or H, or in a film.", "series": "Quadrupole couplings: added H atoms in amorphous In–Zn oxide (In:Zn = 1:3)", "cell": {"name": "cell 5, site 72", "atoms_with_no_defect": "In18 Zn54 O81", "side_Å": 12.4, "film's_density_g/cm³": 6.03}, "charge": "−1", "hydrogen_is": "a hydroxyl", "atoms_within_4_Å_of_the_defect_or_described_below,_by_their_numbers_in_this_cell,_xyz_in_Å": "H 153: 0.00 0.00 0.00; O 127: -0.58 0.70 -0.33; O 143: 1.37 -1.27 0.87; Zn 50: -0.30 1.27 -2.14; O 73: -1.93 -1.66 0.29; Zn 25: -2.60 0.17 0.09; O 120: 0.43 1.77 1.92; Zn 42: 1.48 0.20 2.22; Zn 23: 2.00 -1.14 -1.37; In 10: -0.09 -2.77 0.74; Zn 37: 0.60 2.84 0.26; O 147: -1.43 -0.33 -2.74; Zn 52: -1.48 1.67 2.19; Zn 35: -1.90 -1.93 -1.64; In 3: 3.08 1.05 -0.80; O 72: -0.62 3.21 -1.23; O 80: -2.84 2.00 0.79; O 142: 1.13 -1.56 -3.03; O 106: -0.59 -3.44 -1.28; O 104: -2.25 0.12 3.04; O 75: 2.60 2.98 -0.38", "about_this_form": ["In r²SCAN this form's highest filled level lies over the conduction edge or within 0.3 eV of it, so in a larger cell the band may take its electrons.", "Its H is bonded as at charge +1, and metals nearby trap the two further electrons. Except in Ga-rich films with no In, such forms nearly always lie over their site's form at +1 in HSE06, even with the Fermi level at the conduction edge.", "The film doesn't go back once this defect is undone, so its changes include a lasting rearrangement."], "nuclei": [{"nucleus": "²H of atom 153", "is": "a hydroxyl's H", "neighbours_(and_how_many_O_each_metal_has)": "nearest O at 0.967 and 2.06 Å; its O has Zn at 1.92 Å (4 O), Zn at 2.13 Å (4 O)", "C_Q_MHz": {"r²SCAN": 0.288, "LAK": 0.288, "HSE06": 0.289}, "η": {"r²SCAN": 0.04, "LAK": 0.04, "HSE06": 0.04}}, {"nucleus": "¹⁷O of atom 127", "is": "a hydroxyl's O", "neighbours_(and_how_many_O_each_metal_has)": "Zn at 1.92 Å (4 O), Zn at 2.13 Å (4 O); H at 0.967 Å", "from_the_defect_Å": 0.97, "in_the_perfect_film": "Zn at 1.93 Å (4 O), Zn at 1.94 Å (4 O), In at 2.03 Å (4 O)", "moved_from_there_Å": 1.99, "in_the_perfect_film_in_r²SCAN": {"C_Q_MHz": -4.88, "η": 0.93}, "C_Q_MHz": {"r²SCAN": -6.43, "LAK": -6.75, "HSE06": -6.51}, "η": {"r²SCAN": 0.83, "LAK": 0.76, "HSE06": 0.82}}, {"nucleus": "¹¹⁵In of atom 3", "is": "a metal with a share of the trapped electrons", "neighbours": "O at 2.03, 2.17 and 2.18 Å; nearest metal Zn at 2.51 Å", "from_the_defect_Å": 3.35, "in_the_perfect_film": "O at 2.01, 2.03, 2.06 and 2.10 Å; nearest metal Zn at 2.88 Å", "moved_from_there_Å": 0.22, "s_electrons_gained_in_r²SCAN": 0.18, "in_the_perfect_film_in_r²SCAN": {"C_Q_MHz": 285, "η": 0.67}, "C_Q_MHz": {"r²SCAN": -377, "LAK": -394, "HSE06": -402}, "η": {"r²SCAN": 0.59, "LAK": 0.56, "HSE06": 0.59}}, {"nucleus": "⁶⁷Zn of atom 23", "is": "a metal with a share of the trapped electrons", "neighbours": "O at 1.92, 1.95 and 2.33 Å; nearest metal In at 2.51 Å", "from_the_defect_Å": 2.68, "in_the_perfect_film": "O at 1.93, 1.95, 1.96 and 2.26 Å; nearest metal In at 2.88 Å", "moved_from_there_Å": 0.3, "s_electrons_gained_in_r²SCAN": 0.07, "in_the_perfect_film_in_r²SCAN": {"C_Q_MHz": 36.2, "η": 0.17}, "C_Q_MHz": {"r²SCAN": 30.7, "LAK": 31.5, "HSE06": 31.6}, "η": {"r²SCAN": 0.47, "LAK": 0.43, "HSE06": 0.46}}], "other_atoms_within_4_Å": {"columns": "the atom (and its neighbours), its distance from the defect in Å, C_Q in MHz in the perfect film in r²SCAN, the same here in r²SCAN, LAK and HSE06, and η here in r²SCAN", "rows": ["O 143 (In2Zn2) 2.06 -2.71 -2.20 -2.11 -2.30 0.66", "Zn 50 (4 O) 2.51 13.8 43.4 44.1 43.8 0.66", "O 73 (In2Zn2) 2.56 -2.71 -2.97 -2.80 -3.08 0.54", "Zn 25 (4 O) 2.61 -15.8 27.6 28.4 28.2 0.65", "O 120 (Zn4) 2.65 1.12 1.22 1.19 1.24 0.39", "Zn 42 (4 O) 2.67 13.0 11.0 11.2 11.5 0.67", "In 10 (5 O) 2.87 -154 -154 -152 -163 0.27", "Zn 37 (4 O) 2.92 17.9 22.5 22.9 22.7 0.95", "O 147 (Zn4) 3.11 -2.34 2.46 2.37 2.47 0.91", "Zn 52 (4 O) 3.12 23.9 24.1 24.6 24.6 0.59", "Zn 35 (4 O) 3.17 15.1 14.6 14.9 14.9 0.54", "O 72 (Zn4) 3.49 -1.50 1.79 1.68 1.85 0.85", "O 80 (InZn3) 3.56 -1.80 2.51 2.34 2.66 0.43", "O 142 (Zn4) 3.59 -2.80 2.82 2.68 2.88 0.73", "O 106 (In2Zn2) 3.71 2.38 -2.45 -2.32 -2.53 0.76", "O 104 (In2Zn) 3.79 4.67 4.66 4.31 4.93 0.22", "O 75 (InZn3) 3.98 1.62 -2.11 -1.95 -2.14 0.54"]}, "run_times": ["r²SCAN ground state, with core levels and field gradients, in VASP, 2 runs (153 to 154 atoms): 571 to 585 s each on 16 vCPUs (AMD EPYC, Intel Xeon).", "LAK ground state, with core levels and field gradients, in VASP (154 atoms): 474 s on 16 vCPUs (AMD EPYC).", "HSE06 ground state, with core levels and field gradients, in VASP (154 atoms): 2,555 s on 16 vCPUs (AMD EPYC)."]}